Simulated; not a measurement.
{"formula": "C12H14BiBr5N2", "space_group": "P2_1/c", "property": "band gap under pressure", "method": {"name": "r²SCAN+rVV10, from cells of slightly less and more volume with the shape and atoms relaxed, at 0 K", "program": "dft", "known_error": "In our tests of r²SCAN on nine mostly stiff crystals without moments, the gap's dE/d ln V was on average 1.0 eV from the measured one and its dE/dP 7 meV per GPa, though a soft crystal's error per GPa can be many times that."}, "notes": ["The slopes leave out spin–orbit coupling, which can change them.", "The remaining notes are on the crystal's structure and ground state.", "Without spin–orbit coupling, the gap in r²SCAN+rVV10 of a compound of Pb, Bi or Po can be far wider than the real one, as it is in PbTe and Bi₂Te₃.", "With spin–orbit coupling a gap in r²SCAN+rVV10 is usually too narrow, so it needn't be nearer the real one than the gap without."], "structure": {"cell": {"a": 5.808, "b": 16.461, "c": 10.054, "beta": 101.89}, "sites": [["N", "4e", 0.4775, 0.2053, 0.4075], ["H", "4e", 0.2242, 0.2219, 0.5223], ["H", "4e", 0.2269, 0.0783, 0.5913], ["H", "4e", 0.2525, 0.5358, 0.1541], ["H", "4e", 0.2763, 0.6804, 0.2099], ["H", "4e", 0.2946, 0.1962, 0.805], ["H", "4e", 0.3917, 0.6933, 0.6791], ["H", "4e", 0.4811, 0.1723, 0.9632], ["Bi", "2a", 0, 0, 0], ["C", "4e", 0.3364, 0.1772, 0.4879], ["C", "4e", 0.3412, 0.0969, 0.5243], ["C", "4e", 0.371, 0.5732, 0.1102], ["C", "4e", 0.3814, 0.6545, 0.1432], ["C", "4e", 0.4651, 0.2083, 0.8711], ["C", "4e", 0.4926, 0.0427, 0.4779], ["Br", "2b", 0.5, 0, 0], ["Br", "4e", 0.0343, 0.1551, 0.1305], ["Br", "4e", 0.079, 0.5813, 0.7539]], "relaxed_in": "r²SCAN+rVV10", "starting_structure": "a measured one from the Crystallography Open Database"}, "values": {"gap_slope_with_pressure_meV_per_GPa": null, "gap_slope_with_log_volume_eV": null, "least_direct_gap_slope_with_log_volume_eV": null, "hydrostatic_bulk_modulus_GPa": null}, "ground_state": {"method": "r²SCAN+rVV10", "program": "dft", "energy_above_hull_meV_per_atom": 163, "band_gap_eV": 1.68, "band_gap_with_spin_orbit_eV": 1.51, "magnetic_order": "none"}, "notes_on_the_results": {"notes": ["Under pressure the cell's shape doesn't follow smoothly, so the numbers that follow may be far off, and don't count as results. With 2% less and more volume (steps of 0.02 in ln V), and the shape and atoms relaxed, the pressure changes by +0.26 and −0.28 GPa, which is a bulk modulus of 13.4 GPa. Each 1% of volume changes a by 0.06%, b by 0.04% and c by 0.87%, and the angles too. The r²SCAN+rVV10 gap changes by +11 meV when squeezed and by −12 meV when stretched, so dE/d ln V is −0.57 eV and dE/dP is 42.4 meV per GPa. The gap stays direct, so the least direct gap has nearly the same slope."]}, "run_times": {"this_property": ["r²SCAN+rVV10 relaxation in a fixed cell, 9 runs (68 atoms, 48 k-points): from 32 s (1 step) to 2.6 min (4 steps) on 16 vCPUs, summing to 14 min.", "r²SCAN+rVV10 single point with band energies, 3 runs (68 atoms, 12 k-points, bands at 33 k-points): 20 to 29 s each on 16 vCPUs, summing to 77 s.", "Together these used 4.0 vCPU-hours."]}}